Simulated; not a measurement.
{"material": "amorphous SiO₂/largely crystalline HfO₂ with an oxide layer of 50% P and 50% Zr", "family": "dipole layers between amorphous silica and largely crystalline hafnia", "design": {"dopant": "Zr", "codopant": "P", "share": 50}, "added_cations_1e14_per_cm2": {"P": 3.63, "Zr": 3.63}, "method": "Learned potentials made this structure. NEP89 quenched the two films, and PET-MAD relaxed them, and then, with every mass set to 25 u, melted the middle of the stack at 5000 K, held it at 3200 K for 4.5 ps, cooled it to 1400 K in 9 ps and then to 100 K, and relaxed it. r²SCAN at 500 eV (PAW, Γ point, dipole correction) then relaxed it for up to 12 steps, towards 0.12 eV/Å. Atoms tagged 0 stayed where the potentials put them, and those tagged 2 moved as one body. The undoped stacks' and crystalline oxides' values were calculated beforehand in the DFT code, with the same PAW files. A threshold shift is the vacuum step of a blank, which is the same stack with a layer of HfO₂, less this stack's. In trials with P alone, no chain of bonds joined the silica to the hafnia in 3 of 16 cells. The shift of such a cell is that of two separate faces with the oxide between them, and not of a bonded gate stack.", "check_against_measurements": "This method missed its check: for six elements, differences between mean shifts were 0.32 V off, where 0.25 was allowed and predicting no change gives 0.44. That supports a large change's direction, and not its size. The other quantities are unchecked. No measured shift was compared for P. No measured shift was compared for Zr.", "limits": "There is no silicon channel, gate metal or fixed charge, and the layer was put at the interface by hand. The potentials have no explicit long-range electrostatics. PET-MAD's energies favour large dipoles more than r²SCAN's do, so it probably exaggerates differences between layers. The slab's free faces can set its gap. The melt's height is fixed by an assumed volume for each oxide, which the added thickness mostly repeats.", "note": "This is one small glass. Its step scatters from glass to glass by 0.6 to 1.2 V, depending on the layer, so only the mean of many is a prediction. A state's shares are as the DFT code divides it among the atoms, and another division would give other shares.", "zero_of_the_shifts": "The blank only adds HfO₂ to HfO₂, which should shift nothing, yet its vacuum step lies 0.26 ± 0.05 V from that of the stack with no layer, for an unknown cause. So the zero of these shifts is unsure by about that much, and those from the blank were mostly more negative than the measured ones.", "threshold_shift_of_all_cells_V": {"mean": -0.347, "standard_error": 0.082, "cells": 127, "mean_from_the_stack_with_no_layer": -0.082}, "r2SCAN": {"vacuum_step_hafnia_less_silica_eV": -1.21, "slab_gap_eV": 3.65, "highest_filled_state_shares": {"Si": 0.0, "O": 0.96, "Hf": 0.04, "Zr": 0.0, "P": 0.0}, "lowest_empty_state_shares": {"Si": 0.0, "O": 0.37, "Hf": 0.24, "Zr": 0.38, "P": 0.01}, "threshold_shift_V": -0.765, "largest_force_left_eV_per_angstrom": 0.099, "dopants": {"P": {"effective_coordination_number": 3.98, "oxygen_bond_angstrom": 1.539, "share_of_its_oxygens_on_Si": 0.19, "share_of_its_oxygens_on_Hf": 0.44}, "Zr": {"effective_coordination_number": 5.05, "oxygen_bond_angstrom": 2.088, "share_of_its_oxygens_on_Si": 0.13, "share_of_its_oxygens_on_Hf": 0.61}}, "Si_O_Si_bridges": 44, "oxygens_on_one_Si": 8, "O_O_bonds": 0}, "structure_from_the_learned_potentials": {"cell_angstrom": [10.5, 10.5, 30.0], "elements": "Si Si O O O Si O Si Si O O Si O O Si O O O O O O Si O O Si Si Si Si O O O Si O O O O Si O Si O O O O O Si O O O Si O O Si O Si O O Si O O O Si O Si O O O O O Si O Si O O O O Hf O Hf O Hf O O Hf O Hf Hf O O Hf O O O Hf O Hf O Hf O O O Hf O Hf O Hf Hf O Hf O O O O O O O O O O O O Hf O O O O Hf Hf O O Hf O O O Hf Hf Hf O Hf O O Hf O O O Zr O O O O O O O O Zr O P P Zr O O P O O Zr O O O O O P", "tags": "01101100010001111011011010111101100111011111110010010011101000001100010021211111222212222112121221111122111221211121212122121212122221222111221111111111111111111111111111", "positions_angstrom": [[5.265, 9.789, 6.362], [7.524, 5.772, 9.415], [10.18, 3.104, 11.089], [4.364, 3.748, 6.767], [8.548, 5.098, 10.473], [10.051, 8.83, 13.812], [2.082, 4.79, 7.418], [4.171, 7.804, 8.376], [0.012, 1.104, 7.089], [5.057, 10.241, 10.672], [4.382, 6.175, 8.095], [0.307, 8.926, 6.098], [2.952, 1.602, 7.572], [6.431, 0.516, 12.678], [9.215, 9.685, 10.997], [8.17, 2.321, 12.646], [7.214, 6.16, 12.925], [5.263, 8.869, 7.74], [8.198, 2.664, 9.421], [9.956, 0.588, 11.463], [6.665, 4.502, 8.888], [6.417, 9.958, 11.49], [1.822, 2.933, 9.288], [0.81, 10.486, 6.201], [3.582, 10.497, 11.333], [8.231, 9.89, 6.335], [3.428, 7.541, 11.529], [6.284, 7.021, 11.889], [9.074, 8.0, 14.755], [3.152, 9.08, 12.008], [0.596, 0.721, 8.588], [6.582, 2.118, 12.519], [0.036, 2.561, 13.504], [3.448, 6.298, 5.727], [4.139, 8.991, 5.436], [7.711, 10.157, 10.568], [4.154, 1.572, 13.944], [6.162, 2.812, 11.1], [2.056, 1.378, 8.906], [2.266, 6.62, 12.195], [9.521, 8.558, 9.842], [3.547, 1.113, 12.507], [6.667, 6.802, 10.327], [5.468, 2.508, 13.644], [9.331, 3.78, 9.94], [10.377, 1.858, 15.976], [1.498, 8.148, 5.307], [10.365, 4.466, 8.894], [9.724, 2.044, 12.213], [6.758, 9.815, 5.676], [2.825, 8.132, 7.517], [6.574, 3.011, 9.532], [8.307, 6.558, 8.187], [2.994, 7.885, 5.91], [3.74, 7.788, 9.939], [2.685, 0.496, 10.092], [1.658, 6.644, 13.735], [8.932, 0.849, 6.726], [4.727, 6.739, 12.106], [9.318, 9.075, 5.409], [3.603, 5.219, 6.987], [0.397, 2.699, 6.979], [4.455, 2.186, 7.374], [5.073, 0.924, 6.537], [0.975, 8.114, 13.779], [9.347, 8.844, 12.368], [5.297, 2.321, 8.773], [10.45, 8.149, 7.516], [1.056, 3.74, 8.088], [6.504, 8.553, 12.249], [9.045, 8.014, 8.346], [8.076, 9.159, 7.768], [2.133, 5.736, 24.633], [9.409, 5.097, 16.742], [9.128, 5.736, 24.63], [7.653, 1.069, 20.624], [0.503, 7.455, 16.785], [3.917, 8.623, 19.879], [9.148, 10.1, 21.084], [5.662, 2.674, 18.507], [9.121, 2.926, 24.689], [2.127, 0.485, 24.639], [0.379, 1.777, 24.267], [0.383, 0.524, 22.684], [8.641, 4.212, 18.482], [9.135, 9.615, 23.17], [9.133, 0.487, 24.641], [0.378, 3.25, 22.881], [3.88, 7.025, 24.266], [3.561, 0.069, 18.98], [5.587, 1.766, 20.397], [5.63, 8.175, 24.693], [7.073, 6.241, 20.493], [5.626, 0.485, 24.626], [0.747, 9.151, 18.062], [7.388, 0.518, 22.683], [2.131, 4.363, 23.162], [7.585, 2.656, 19.226], [2.612, 7.1, 20.485], [9.271, 2.16, 21.002], [9.052, 7.155, 16.491], [5.164, 9.725, 21.033], [9.126, 4.361, 23.164], [7.366, 5.772, 22.683], [0.714, 6.277, 20.367], [3.77, 0.959, 20.731], [9.111, 5.41, 20.23], [5.623, 4.365, 23.166], [2.133, 2.928, 24.69], [0.576, 0.394, 18.86], [2.13, 8.178, 24.692], [1.56, 5.5, 18.622], [2.049, 2.045, 20.489], [5.143, 7.012, 20.318], [7.385, 8.496, 22.881], [5.249, 1.209, 17.344], [5.626, 5.733, 24.644], [10.423, 3.299, 18.735], [3.868, 0.516, 22.678], [2.706, 6.604, 14.99], [5.631, 9.607, 23.162], [5.623, 2.926, 24.69], [2.338, 9.824, 21.064], [3.881, 8.492, 22.873], [5.745, 4.678, 21.072], [3.875, 1.776, 24.259], [3.918, 5.416, 20.509], [3.877, 3.24, 22.865], [6.821, 3.752, 17.19], [7.38, 7.025, 24.268], [0.383, 8.496, 22.871], [0.385, 5.773, 22.679], [7.373, 3.246, 22.871], [0.228, 0.889, 20.69], [0.383, 7.029, 24.261], [2.132, 9.614, 23.164], [3.884, 5.769, 22.682], [2.376, 6.558, 16.959], [2.026, 4.591, 20.969], [2.728, 8.492, 17.813], [7.376, 1.779, 24.262], [9.135, 8.175, 24.693], [9.787, 9.956, 16.751], [7.284, 6.413, 15.546], [5.776, 5.373, 16.728], [5.81, 4.9, 14.603], [4.225, 0.378, 15.007], [7.858, 8.32, 17.57], [4.299, 3.856, 16.442], [1.785, 4.203, 16.191], [0.144, 7.911, 19.486], [3.028, 2.631, 14.652], [10.318, 10.381, 14.37], [10.301, 3.888, 14.955], [1.587, 10.426, 16.232], [7.035, 8.945, 18.724], [2.978, 3.224, 16.083], [1.82, 3.406, 18.977], [4.003, 3.812, 19.16], [7.437, 10.402, 18.95], [0.128, 0.37, 15.845], [5.538, 8.832, 18.365], [8.371, 4.489, 14.315], [3.687, 0.1, 16.958], [7.438, 8.142, 19.98], [0.597, 5.433, 14.009], [7.076, 5.737, 18.561], [4.239, 6.26, 17.591], [2.685, 2.145, 17.175], [7.187, 5.436, 14.3]]}, "structure_after_r2SCAN": {"cell_angstrom": [10.5, 10.5, 30.0], "elements": "Si Si O O O Si O Si Si O O Si O O Si O O O O O O Si O O Si Si Si Si O O O Si O O O O Si O Si O O O O O Si O O O Si O O Si O Si O O Si O O O Si O Si O O O O O Si O Si O O O O Hf O Hf O Hf O O Hf O Hf Hf O O Hf O O O Hf O Hf O Hf O O O Hf O Hf O Hf Hf O Hf O O O O O O O O O O O O Hf O O O O Hf Hf O O Hf O O O Hf Hf Hf O Hf O O Hf O O O Zr O O O O O O O O Zr O P P Zr O O P O O Zr O O O O O P", "tags": "01101100010001111011011010111101100111011111110010010011101000001100010021211111222212222112121221111122111221211121212122121212122221222111221111111111111111111111111111", "positions_angstrom": [[5.265, 9.789, 6.362], [7.528, 5.768, 9.402], [10.183, 3.087, 11.047], [4.364, 3.748, 6.767], [8.542, 5.086, 10.465], [10.091, 8.835, 13.795], [2.082, 4.79, 7.418], [4.171, 7.804, 8.376], [0.012, 1.104, 7.089], [5.108, 10.237, 10.594], [4.382, 6.175, 8.095], [0.307, 8.926, 6.098], [2.952, 1.602, 7.572], [6.414, 0.505, 12.641], [9.26, 9.688, 10.982], [8.223, 2.236, 12.624], [7.27, 6.16, 12.831], [5.263, 8.869, 7.74], [8.205, 2.66, 9.373], [10.043, 0.572, 11.423], [6.665, 4.502, 8.888], [6.456, 9.969, 11.437], [1.825, 2.931, 9.288], [0.81, 10.486, 6.201], [3.64, 10.516, 11.265], [8.231, 9.89, 6.335], [3.465, 7.575, 11.527], [6.312, 7.038, 11.843], [9.148, 7.969, 14.737], [3.23, 9.122, 12.003], [0.596, 0.721, 8.588], [6.633, 2.099, 12.496], [0.104, 2.57, 13.442], [3.448, 6.298, 5.727], [4.139, 8.991, 5.436], [7.769, 10.202, 10.554], [4.175, 1.627, 13.805], [6.215, 2.812, 11.087], [2.056, 1.378, 8.906], [2.297, 6.652, 12.171], [9.528, 8.543, 9.837], [3.608, 1.225, 12.337], [6.66, 6.811, 10.278], [5.533, 2.526, 13.615], [9.324, 3.772, 9.919], [10.46, 1.894, 15.909], [1.498, 8.148, 5.307], [10.365, 4.466, 8.894], [9.778, 2.018, 12.177], [6.758, 9.815, 5.676], [2.825, 8.132, 7.517], [6.586, 3.006, 9.514], [8.307, 6.558, 8.187], [2.994, 7.885, 5.91], [3.752, 7.802, 9.934], [2.702, 0.448, 10.034], [1.715, 6.68, 13.714], [8.932, 0.849, 6.726], [4.76, 6.774, 12.105], [9.318, 9.075, 5.409], [3.603, 5.219, 6.987], [0.397, 2.699, 6.979], [4.455, 2.186, 7.374], [5.073, 0.924, 6.537], [1.034, 8.15, 13.755], [9.38, 8.85, 12.354], [5.297, 2.321, 8.773], [10.45, 8.149, 7.516], [1.056, 3.74, 8.088], [6.56, 8.565, 12.19], [9.045, 8.014, 8.346], [8.076, 9.159, 7.768], [2.127, 5.874, 24.315], [9.492, 5.008, 16.656], [9.123, 5.874, 24.312], [7.516, 1.091, 20.314], [0.53, 7.482, 16.7], [3.927, 8.733, 19.706], [9.136, 10.316, 20.76], [5.633, 2.642, 18.127], [9.116, 3.065, 24.371], [2.122, 0.624, 24.321], [0.374, 1.916, 23.949], [0.378, 0.662, 22.365], [8.668, 4.169, 18.382], [9.129, 9.753, 22.852], [9.128, 0.625, 24.323], [0.373, 3.388, 22.563], [3.875, 7.164, 23.947], [3.585, 0.193, 18.712], [5.56, 1.888, 20.067], [5.624, 8.314, 24.374], [7.078, 6.372, 20.251], [5.62, 0.623, 24.308], [0.779, 9.243, 18.01], [7.382, 0.657, 22.365], [2.126, 4.501, 22.844], [7.569, 2.566, 18.803], [2.59, 7.17, 20.15], [8.955, 2.393, 20.849], [9.08, 7.107, 16.458], [5.28, 9.901, 20.744], [9.12, 4.499, 22.845], [7.361, 5.91, 22.365], [0.699, 6.334, 20.177], [3.741, 1.123, 20.433], [9.11, 5.407, 20.079], [5.618, 4.504, 22.848], [2.127, 3.066, 24.372], [0.59, 0.459, 18.801], [2.125, 8.316, 24.373], [1.431, 5.48, 18.412], [2.008, 2.157, 20.322], [5.169, 7.151, 20.149], [7.379, 8.634, 22.562], [5.356, 1.142, 16.986], [5.62, 5.872, 24.326], [10.402, 3.154, 18.794], [3.863, 0.655, 22.36], [2.793, 6.653, 14.95], [5.625, 9.745, 22.844], [5.617, 3.064, 24.372], [2.484, 9.858, 20.763], [3.876, 8.63, 22.554], [5.753, 4.792, 20.712], [3.87, 1.914, 23.941], [3.942, 5.517, 20.081], [3.872, 3.378, 22.546], [6.827, 3.869, 16.974], [7.374, 7.163, 23.949], [0.378, 8.634, 22.552], [0.379, 5.911, 22.36], [7.367, 3.384, 22.553], [0.05, 1.338, 20.441], [0.378, 7.168, 23.943], [2.126, 9.752, 22.846], [3.879, 5.907, 22.363], [2.363, 6.605, 16.905], [2.073, 4.689, 20.686], [2.769, 8.509, 17.677], [7.37, 1.918, 23.943], [9.13, 8.314, 24.375], [9.826, 10.025, 16.708], [7.361, 6.39, 15.44], [5.787, 5.455, 16.618], [5.821, 4.963, 14.487], [4.155, 0.364, 14.778], [7.784, 8.395, 17.239], [4.396, 3.82, 16.331], [1.885, 4.21, 16.147], [0.024, 7.924, 19.291], [3.077, 2.712, 14.502], [10.324, 10.401, 14.321], [10.342, 3.893, 14.891], [1.626, 10.412, 16.134], [6.98, 9.028, 18.387], [3.056, 3.213, 15.964], [1.841, 3.446, 18.734], [3.945, 3.694, 18.965], [7.369, 10.477, 18.585], [0.182, 0.395, 15.782], [5.471, 8.894, 18.026], [8.39, 4.454, 14.201], [3.815, -0.029, 16.739], [7.401, 8.253, 19.651], [0.662, 5.466, 14.002], [7.217, 5.849, 18.304], [4.184, 6.101, 17.742], [2.761, 2.109, 16.996], [7.229, 5.427, 14.2]]}, "run_times": ["melt and quench of 2 cells with the learned potential PET-MAD, 64 runs (170 atoms): 2,089 to 5,265 s each on 4 vCPUs (AMD EPYC, Intel Xeon).", "r²SCAN relaxation, 128 runs (170 atoms): 126 to 1,198 s each on 16 vCPUs (AMD EPYC, Intel Xeon).", "HSE06 single point, 4 runs (170 atoms): 763 to 935 s each on 16 vCPUs (Intel Xeon)."]}